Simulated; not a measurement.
{"formula": "W6PCl17", "space_group": "C2", "property": "lattice thermal conductivity", "of": {"temperature_K": 600}, "method": {"name": "the phonons' Boltzmann equation with three-phonon, four-phonon and isotope scattering but none by spins, and wave-like tunnelling between branches, on forces from r²SCAN+U+rVV10", "program": "The DFT code, phono3py 4.13 and FourPhonon 1.3, with our own scripts for the force constants", "known_error": "Our test against measurement left out runs that failed such a check."}, "notes": ["The crystal is taken as perfectly ordered, and any mixing of its elements on one kind of site, as in a solid solution, would usually lower the conductivity, and greatly if their masses differ widely.", "The forces are those of the antiferromagnetic state that was calculated, at 0 K. Heat that the spins carry is left out, and so is their scattering of phonons. That scattering would lower the lattice's part, above all where the spins are disordered. In our test at 300 K, MnF₂, MnO and MnTe, and NiO and Fe₂O₃ with a U, came out at 0.7 to 1.4 times their measured conductivities, but Cr₂O₃ at 3.4 times.", "An element's sites are numbered in the order in which the structure lists them.", "Wavevectors q are in the reciprocal axes of the conventional cell.", "The values leave out spin–orbit coupling.", "The remaining notes are on the crystal's structure and ground state.", "The crystal's structure is within 0.1 Å of space group Imm2.", "The magnetic orders were compared without spin–orbit coupling, which is strong on W, and can change which is lowest.", "r²SCAN+U+rVV10 can choose the wrong magnetic order, or give one to a crystal that really has none.", "With a U, an order of the d orbitals can distort a crystal far more than it really does."], "caution": "Some of these results are doubtful; see the notes after them.", "values": {"conductivity_W_per_m_K": null}, "structure": {"cell": {"a": 17.694, "b": 9.91, "c": 7.013, "beta": 113.08}, "sites": [["W", "4c", 0.0003, 0, 0.2308], ["W", "4c", 0.0871, 0.4127, 0.088], ["W", "4c", 0.1509, 0.1382, 0.1486], ["P", "2a", 0, 0.1921, 0], ["Cl", "2a", 0, 0.816, 0], ["Cl", "2b", 0, 0.1617, 0.5], ["Cl", "2b", 0, 0.8321, 0.5], ["Cl", "4c", 0.0005, 0.5162, 0.7531], ["Cl", "4c", 0.1477, 0.9683, 0.3961], ["Cl", "4c", 0.1479, 0.9699, 0.8978], ["Cl", "4c", 0.1682, 0.3054, 0.42], ["Cl", "4c", 0.1684, 0.3078, 0.9147], ["Cl", "4c", 0.1726, 0.6023, 0.1712], ["Cl", "4c", 0.2075, 0.6198, 0.7059]], "relaxed_in": "r²SCAN+U+rVV10 (U = 3 eV on W)", "starting_structure": "a calculated one from the Materials Project"}, "ground_state": {"method": "r²SCAN+U+rVV10", "program": "dft", "energy_above_hull_meV_per_atom": 137, "magnetic_order": "antiferromagnetic"}, "notes_on_the_results": {"notes": ["The conductivity isn't settled, since much of the heat would pass by tunnelling between modes, which this method overestimates in a crystal of weakly bound layers, chains or molecules.", "The solution itself came to 0.43 W/(m K), as a mean over directions. That and the figures below may be far off, and count as no values. The force constants were fitted to the forces in 70 randomly displaced supercells, with Born charges found by perturbation theory with PBEsol+U, on the crystal as relaxed in that, with a U of 6.2 eV on W.", "By direction, the solution came to 0.44 W/(m K) along a, 0.30 along b and 0.56 along c, and its principal values are 0.30, 0.41 and 0.56. The lowest lies along b. The lowest isn't settled, since much of it is tunnelling between modes, which this method overestimates across weakly bound layers or chains. The middle principal value, 0.41, may be too high, since 30% of it is tunnelling between modes, which this method overestimates across weakly bound chains or molecules.", "The heat capacity is 1.72 MJ/(m³ K). In displacements as large as classical thermal motion's, the cubic forces are 25% of the harmonic ones. The strongest bonds set that figure, which says little of a loosely held atom. Over all the modes, most of which carry little heat, the phonons' widths are on average 4.7% of their frequencies, and would be 3.1% without four-phonon scattering. Four-phonon collisions make 16% of the scattering of those that carry the heat.", "Half of the heat is carried by phonons below 20 cm⁻¹, and nine tenths below 47, in a spectrum that reaches 406 and whose widest gap runs from 181 to 222. Half is carried by free paths of over 13 nm, in modes that hold 0.52% of the heat capacity. Half is carried by phonons that are faster than 1.3 km/s, and half by those that live longer than 8.5 ps. These medians follow whichever modes still carry the heat, so more scattering can raise them.", "By frequency, in steps of 20 cm⁻¹ from zero, the shares of the heat are 51, 34, 8, 1, 1 and 1%, with 4% above 120. By branch, counted from the lowest at each wavevector, the first 6 carry 24, 29, 29, 5, 2 and 3%, and the other 66 together 8%.", "These are the 8 modes with the largest shares of the heat on this mesh of 270 wavevectors, each with its number of equivalent wavevectors, its frequency, speed and lifetime, and their joint share: branch 3 at q = (1/3, 0, 0), ×2, 17 cm⁻¹, 2.3 km/s, 17 ps, 3.0%; branch 3 at q = (0, 0, 1/9), ×2, 15 cm⁻¹, 2.5 km/s, 16 ps, 2.9%; branch 2 at q = (0, 0, 1/9), ×2, 8 cm⁻¹, 1.6 km/s, 37 ps, 2.7%; branch 3 at q = (0, 1/5, 0), ×2, 16 cm⁻¹, 2.2 km/s, 14 ps, 2.5%; branch 2 at q = (1/3, 0, −1/9), ×2, 12 cm⁻¹, 1.8 km/s, 25 ps, 2.5%; branch 3 at q = (1/3, 0, −1/9), ×2, 16 cm⁻¹, 2.3 km/s, 15 ps, 2.5%; branch 3 at q = (1/3, 1/5, 0), ×4, 23 cm⁻¹, 2.0 km/s, 9.4 ps, 2.1%; branch 3 at q = (0, 1/5, 1/9), ×4, 20 cm⁻¹, 2.0 km/s, 9.3 ps, 2.1%. The modes nearest Γ also stand for the longer waves that the mesh misses, so their shares, and those of the lowest frequencies, depend on the mesh. The four-phonon rates are sampled at random, so the lifetime and share of a mode that is scattered mostly that way can be far off.", "It would be 16% higher without four-phonon scattering, 1% higher with one isotope of each element, and 1% lower by relaxation times, which treat every collision as resisting the flow. Tunnelling between modes gives 27% of it, or 0.12 W/(m K), which is left out of the shares of the heat above. Our own correction for the longest sound waves, which phono3py's mesh samples poorly, gives 12% of the conductivity. In grains of 100 nm, whose walls scatter every phonon, it is 0.38 W/(m K), or 88% as much. That includes 0.12 W/(m K) of tunnelling, which was calculated again with the walls' scattering added to the modes' widths. Of the heat in those grains, tunnelling aside, half is carried below 22 cm⁻¹ and nine tenths below 51, and the lowest three branches carry 79%. Tunnelling isn't calculated again for the mean values without four-phonon scattering and with one isotope of each element, but is held at 0.12 W/(m K).", "By the fitted force constants, the lowest optical mode at Γ is 39 cm⁻¹, with 52% of its kinetic energy on W (26% on W3 and 19% on W2) and 48% on Cl (11% on Cl10); and the lowest mode of the waves that double the cell, at q = (1/2, 1/2, 0), is 19 cm⁻¹, moving the atoms mostly along c, with 64% of its kinetic energy on W (30% on W1 and 24% on W3) and 34% on Cl. Under 40 cm⁻¹ the fit can be off by tens of cm⁻¹, and can hide a weak instability. A mode can be low because its atoms are heavy, so these shares needn't show which atom is held most loosely.", "At 600 K its phonons are strongly damped. Heat then also shifts their frequencies, which is left out, and can change the value by a third or more.", "A separate calculation of its harmonic spectrum, by frozen waves, found no imaginary mode at its own wavevectors.", "The remaining notes are on the crystal's structure and ground state.", "The crystal's relaxation began in space group Imm2 with 24 atoms in the primitive cell, and didn't keep that symmetry.", "The lowest calculated mixture of competing phases rests on the fitted energy of W, with which that metal's compounds are usually off by 0.1 eV for each of its atoms, and seldom by over 0.3. Alloys and other metal-rich compounds of W are left out in r²SCAN+U+rVV10, and one of them might lower the mixture.", "A U works against bonds between atoms of Mo or W, and favours moments in their place. In this crystal, atoms of Mo or W have moments, and their polyhedra share edges or faces. Not all such neighbours really bond. But if these do, their moments, their couplings and the gap may be false, and a form with shorter bonds may be more stable.", "The gap in r²SCAN+U+rVV10 may be too narrow, but a U on Mo or W can also open a gap in a crystal that is really a metal."]}, "run_times": {"this_property": ["Drawing of randomly displaced supercells: 7 s on 4 vCPUs (AMD EPYC).", "r²SCAN+U+rVV10 single point, 72 runs (spin-polarised): from 53 s (144 atoms, 2 k-points) to 11 min (240 atoms, 4 k-points) on 16 vCPUs, summing to 3.7 h.", "r²SCAN+U+rVV10 single point, 2 runs (240 atoms, 2×2×2 k-mesh, spin-polarised): 6.6 to 7.7 min each on 32 vCPUs (AMD EPYC).", "PBEsol+U single point, 2 runs (48 atoms, 12 k-points, spin-polarised): 22 to 24 s each on 16 vCPUs (AMD EPYC).", "PBEsol+U search for the lowest filling of the orbitals (48 atoms, 4 k-points, spin-polarised, light settings): 2.1 min on 16 vCPUs (AMD EPYC).", "PBEsol+U relaxation, 2 runs (48 atoms, spin-polarised): 70 s (32 k-points, 2 steps) and 2.0 min (18 k-points, 11 steps) on 16 vCPUs (AMD EPYC).", "PBEsol+U single point with band energies, 3 runs (48 atoms, 32 k-points, spin-polarised): from 98 s (bands at 15 k-points) to 2.4 min (bands at 52 k-points) on 16 vCPUs (AMD EPYC), summing to 6.3 min.", "PBEsol+U DFPT permittivity and Born charges with their ground state (48 atoms, 3×3×3 k-mesh, further k-points of its own for the field's response, spin-polarised): 15 min on 16 vCPUs (AMD EPYC).", "phono3py and FourPhonon, phonon Boltzmann transport with three-phonon scattering and randomly sampled four-phonon processes, after a fit of force constants to given forces (24 atoms, 270 three-phonon q-points): 20 min on 16 vCPUs (AMD EPYC).", "Together these used 79 vCPU-hours."]}}